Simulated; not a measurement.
{"formula": "Rb5GaBr6", "space_group": "C2/m", "property": "relaxed structure and formation energy", "method": {"name": "r²SCAN+rVV10", "program": "dft"}, "notes": ["A learned potential took the relaxation's first steps, and DFT finished it. No distortion of lower symmetry was looked for, except any that an order of spins or orbitals brings, so the crystal may be unstable against one.", "The hull is built from a list of measured and predicted phases of these elements, in the same method. Most of those were relaxed by a learned potential and then loosely by DFT, which in a few left the potential's cell as it was.", "A label such as Rb1 counts that element's sites, in the structure's order.", "The formation energy is relative to bcc Rb, α-Ga and solid Br₂.", "Our list of phases has no other structure of this formula, so none was compared.", "The gap of a halide in r²SCAN+rVV10 is typically 25 to 35% too narrow, by our tests."], "values": {"formation_energy_eV_per_atom": -1.717, "energy_above_hull_meV_per_atom": 59, "cohesive_energy_eV_per_atom": 3.06, "band_gap_eV": 4.24, "gap_is_direct": true, "least_direct_gap_eV": 4.24, "density_g_per_cm3": 3.53, "volume_Å3_per_atom": 38.32, "magnetic_order": "none", "dimensions_of_bonding": 3, "is_polar": false, "nearest_neighbours_Å": {"Ga–Br": 3.23, "Rb–Br": 3.37}, "neighbours": {"Rb1": "6 Br (4 at 3.37 and 2 at 3.51 Å) [RbBr₆ octahedron, angles 85 to 95°]", "Rb2": "6 Br (2 at 3.37, 2 at 3.38 and 2 at 3.48 Å) [RbBr₆ octahedron, angles 85 to 93°]", "Rb3": "6 Br (4 at 3.38 and 2 at 3.39 Å) [RbBr₆ octahedron, angles 85 to 92°]", "Ga": "6 Br at 3.23 Å [GaBr₆ octahedron]", "Br1": "1 Ga at 3.23 Å and 5 Rb (4 at 3.38 and 1 at 3.51 Å)", "Br2": "1 Ga at 3.23 Å and 5 Rb at 3.37 to 3.48 Å"}, "lowest_mixture_of_other_formulas": [{"formula": "RbBr", "space_group": "Pm-3m", "share_of_atoms": 0.75, "formation_energy_eV_per_atom": -1.985, "structure_is_from": "the Materials Project"}, {"formula": "RbGaBr3", "space_group": "P2_1/c", "share_of_atoms": 0.208, "formation_energy_eV_per_atom": -1.383, "structure_is_from": "Alexandria"}, {"formula": "Ga", "share_of_atoms": 0.042}], "energy_above_that_mixture_meV_per_atom": 59}, "structure": {"cell": {"a": 8.259, "b": 14.308, "c": 8.258, "beta": 109.52}, "sites": [["Rb", "2a", 0, 0, 0], ["Rb", "4g", 0, 0.3306, 0], ["Rb", "4h", 0, 0.1659, 0.5], ["Ga", "2d", 0, 0.5, 0.5], ["Br", "4i", 0.2629, 0, 0.7422], ["Br", "8j", 0.2395, 0.3405, 0.7408]], "relaxed_in": "r²SCAN+rVV10", "before_relaxation": {"source": "a calculated one from the Alexandria database", "space_group": "C2/m", "cell": {"a": 8.461, "b": 14.653, "c": 8.452, "beta": 109.52}, "sites": [["Rb", "2a", 0, 0, 0], ["Rb", "4g", 0, 0.3327, 0], ["Rb", "4h", 0, 0.1667, 0.5], ["Ga", "2d", 0, 0.5, 0.5], ["Br", "4i", 0.2632, 0, 0.7386], ["Br", "8j", 0.2403, 0.3405, 0.7421]]}}, "notes_on_the_results": {"notes": ["The RbBr in the mixture lies 3 meV per atom below its usual form, which is in space group Fm-3m (COD 9009737).", "No moments survive from a start with parallel spins.", "The band gap is direct, at the zone-boundary point k = (0, 0, 0.5). Here k is in the reciprocal axes of the conventional cell."], "on_the_method": {"known_error": "On compounds with a large volume per atom in our tests, it missed measured formation enthalpies by 0.06 eV per atom and volumes by 1.7% on average. Its competing phases and elements may have used any of our builds. Put on one zero, their energies agreed within 0.13 meV per atom in nine of ten, but about one magnetic run in fifty ended in another state."}}, "run_times": {"relaxation_and_ground_state": ["The learned potential PET-MAD, first guess at the structure, which DFT may not use (12 atoms): 10 s on 4 vCPUs (AMD EPYC).", "r²SCAN+rVV10 single point (12 atoms, 3×3×3 k-mesh, spin-polarised): 23 s on 4 vCPUs (Intel Xeon).", "r²SCAN+rVV10 relaxation, 2 runs (12 atoms): 8 s (3×3×3 k-mesh, 5 steps) and 12 s (100 k-points, 2 steps) on 16 vCPUs (Intel Xeon).", "r²SCAN+rVV10 single point with band energies, 3 runs (12 atoms, 3×3×3 k-mesh): from 10 s (bands at 17 k-points) to 18 s (bands at 75 k-points) on 16 vCPUs (Intel Xeon), summing to 40 s.", "Together these used 18 vCPU-minutes."]}}